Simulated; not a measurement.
{"formula": "ThIn", "space_group": "Pbcm", "property": "optical response and colour of a metal", "method": {"name": "r²SCAN", "program": "dft", "known_error": "In our tests on 21 metals, its reflectance near 633 nm missed the measured one by 4 percentage points in the median, but by 19 to 28 in copper, TiN and AuAl₂, and in an earlier test by 38 in VN."}, "notes": ["The spectrum is that of independent particles, without local fields or spin–orbit coupling. The free electrons' damping isn't calculated, but taken as 0.1 eV. The transitions between bands are smeared by 0.1 eV, and their lifetimes, which would smooth peaks and dips, are left out.", "A reflectance is a flat surface's at normal incidence, and the colour is that of its mirror reflection in daylight. They and ε are means over polarisations. The film is free-standing and has that mean ε, and the sunlight is AM1.5G. The sphere is far smaller than the wavelength, and a value for a range is a mean over photon energy.", "The lowest plasmon is taken as the first energy at which ε₁ rises through zero with an ε₂ under 2, or under 5 if that zero is sharp. The strongest peak of energy loss can lie far higher. Over 8 eV ε₁ often grazes zero, so the plasmon can be many eV wide, and another zero could have counted. Its energy hasn't been tested against measurement."], "values": {"unscreened_plasma_energy_of_free_electrons_eV": 1.87, "least_unscreened_plasma_energy_over_polarisations_eV": 1.27, "polarisation_of_plasmon_and_onset": "along c", "lowest_plasmon_eV": 12.91, "interband_onset_eV": null, "reflectance_percent": {"450 nm": 58, "550 nm": 63, "633 nm": 62, "650 nm": 62}, "permittivity_at_633_nm": {"ε1": -5.2, "ε2": 28}, "interband_ε2": {"0.5 eV": 70, "0.75 eV": 50, "1 eV": 44, "1.25 eV": 36, "1.5 eV": 35, "2 eV": 27, "3 eV": 11, "5 eV": 8.3}, "plasmonic_quality_−ε1/ε2_at_633_nm": 0.19, "colour_CIELAB": {"L*": 83, "a*": -1, "b*": 3, "C*": 3}, "sunlight_absorbed_by_an_opaque_piece_percent": 38, "daylight_through_a_10_nm_film_percent": 19, "width_of_hyperbolic_range_eV": 0.0, "absorption_of_a_small_sphere_in_water_um2_per_um3": {"400 to 700 nm": 16, "700 to 1350 nm": 3.9}, "mean_interband_ε2_from_800_to_2500_nm": 45}, "structure": {"cell": {"a": 10.882, "b": 9.996, "c": 6.51}, "sites": [["Th", "4c", 0.1121, 0.25, 0], ["Th", "4d", 0.1913, 0.6303, 0.25], ["Th", "4d", 0.3826, 0.032, 0.25], ["In", "4c", 0.5685, 0.25, 0], ["In", "4d", 0.0907, 0.9476, 0.25], ["In", "4d", 0.3567, 0.3692, 0.25]], "relaxed_in": "r²SCAN", "starting_structure": "a measured one from the Crystallography Open Database"}, "ground_state": {"method": "r²SCAN", "program": "dft", "energy_above_hull_meV_per_atom": 0, "magnetic_order": "none"}, "notes_on_the_results": {"notes": ["The free electrons' plasma energy is 1.87 eV (1.3 along a, 1.7 along b and 2.4 along c). The plasmon is given for light polarised along c, where the crystal conducts best. That polarisation's ε₁ first rises through zero at 4.37 eV, but with an ε₂ of 6.6 that is too damped to count as a plasmon. The lowest zero that is sharp, or has little loss, is the plasmon at 12.91 eV.", "Up to 8 eV, the mean ε₂ of the transitions between bands has a local peak of 9.6 at 5.4 eV. For light polarised along c, the ε₂ of the transitions between bands is already over 1 at 0.3 eV, the lowest energy that is looked at, so no onset is given. A clear window, in which it stays under 1 just above the plasmon, is looked for only where the plasmon lies under 5 eV.", "At 633 nm, depending on the polarisation, it reflects 63% along a, 60% along b and 64% along c, a contrast of 4 points.", "The absorption of a small sphere of it in water has no strong, clear peak between 0.5 and 5 eV, but rises to 52 μm² per μm³ by 5 eV. The sphere's plasmon needs ε₁ near −3.5 and a small ε₂.", "From 0.3 eV, the lowest energy that is looked at, to 1.76 eV, ε₁ is negative for one polarisation and positive for another, and that is the widest of several such stretches. But to count as hyperbolic it has to be larger in size than ε₂ in both, and no such range is 0.05 eV wide. Within that stretch it comes nearest at 0.64 eV, where ε is 18 + 49i along a, 18 + 43i along b and −19 + 77i along c."]}, "run_times": {"this_property": ["r²SCAN single point with independent-particle optics (24 atoms, 90 k-points, 45-point k-mesh for the optics, 487 bands, k·p interpolation between the k-points): 2.3 min on 16 vCPUs (Intel Xeon)."]}}